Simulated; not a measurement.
{"formula": "BaPdBi2", "space_group": "Cmcm", "property": "plasma frequency and Fermi velocity", "method": {"name": "r²SCAN+rVV10", "program": "The DFT code and BoltzTraP2 26.3.1", "known_error": "In our tests on 28 metals, its plasma frequencies missed the measured ones by 13% in the median and were mostly too high, most of all in the magnets Fe and FeSn, at 1.7 and 2.6 times the measured."}, "notes": ["BoltzTraP2 interpolated the bands from 1008 irreducible k-points. The sums over the Fermi surface are at 300 K, without spin–orbit coupling. The plasma frequency is Drude's, unscreened. All electrons are taken to have one mean free path λ, which isn't calculated. Correlations that make electrons heavier are left out."], "values": {"plasma_frequency_eV": 3.45, "rms_fermi_velocity_1e5_m_per_s": 6.76, "resistivity_times_mean_free_path_1e-16_ohm_m2": 29.3, "lowest_plasma_frequency_eV": 2.22, "highest_plasma_frequency_eV": 4.3, "resistivity_times_mean_free_path_along_best_axis_1e-16_ohm_m2": 19.1, "resistivity_times_mean_free_path_along_worst_axis_1e-16_ohm_m2": 64.7}, "structure": {"cell": {"a": 5.007, "b": 19.07, "c": 5.115}, "sites": [["Ba", "4c", 0, 0.1072, 0.25], ["Pd", "4c", 0, 0.3127, 0.25], ["Bi", "4c", 0, 0.4552, 0.25], ["Bi", "4c", 0, 0.7483, 0.25]], "relaxed_in": "r²SCAN+rVV10", "starting_structure": "a calculated one from the Alexandria database"}, "ground_state": {"method": "r²SCAN+rVV10", "program": "dft", "energy_above_hull_meV_per_atom": 0, "magnetic_order": "none"}, "notes_on_the_results": {"notes": ["The plasma frequency is 4.30 eV along c, 3.51 along a and 2.22 along b, with a root mean square of 3.45. On their own k-mesh, these sums have 0.30 states per eV and atom at the Fermi level.", "The resistivity times λ is 19.1 × 10⁻¹⁶ Ω m² along c, 28.8 along a and 64.7 along b, with a harmonic mean of 29.3."]}, "run_times": {"this_property": ["r²SCAN+rVV10 single point with band energies, 7 runs (8 atoms, 216 k-points): from 11 s (bands at 170 k-points) to 35 s (bands at 1,008 k-points) on 16 vCPUs (AMD EPYC), summing to 2.5 min.", "BoltzTraP2, band interpolation and Boltzmann transport, 4 runs (8 atoms, 5 bands): from 5 s (65 irreducible k-points) to 11 s (1,008 irreducible k-points) on 4 vCPUs (AMD EPYC), summing to 27 s.", "Together these used 43 vCPU-minutes."]}}